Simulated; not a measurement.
{"material": "amorphous Zr₇₂Zn₂₈ oxide", "family": "optical oxide films and glasses", "design": {"base": "Zr", "second": "Zn", "second_percent": 28, "third": null, "third_percent": 0, "fourth": null, "fourth_percent": 0}, "nominal_atomic_percent": {"O": 63.24, "Zn": 10.29, "Zr": 26.47}, "method": "The learned potential PET-MAD-S 1.6 cooled 6 melts of about 98 atoms (starting temperature 3300 to 3900 K) at 73 to 250 K/ps, with its pressure corrected to DFT's, to 45% of their starting temperature, and then to 300 K in a few ps. r²SCAN+rVV10 then relaxed each glass's atoms and volume at 0 K. Springs kept the hot anions from pairing. So fast a quench leaves more disorder than a real glass has, and the composition may really crystallise or unmix. VASP then calculated the cells in r²SCAN+rVV10 at one k-point, without spin. A cell counts as relaxed if no force is over 0.15 eV/Å. A learned potential proposes how the ions follow a strain or a field, and directions in which it slides are pinned. That can leave one cell's modulus a fifth too high. The moduli are Voigt's averages, an upper bound. Neighbours are counted within 1.32 times the cation's usual distance to its three nearest anions, and their means are over the cations. The mean bond length averages each kind of bond's median. The formation energy is from the elements' crystals and molecules, whose runs had their own cutoff and k-meshes, with no correction. The electrons' responses are plain r²SCAN's. The spectrum is of independent electrons on a finer mesh, with the empty bands raised by HSE06's shift. Tauc's line is fitted where α is 30,000 to 200,000 per cm, and no gap is given where it ends well below the cells' lowest transitions. The index is at 633 nm, from ε∞ in a finite field, with that spectrum's dispersion.", "check_against_measurements": {"summary": "Against measurements on dense films and bulk glasses of oxides and oxynitrides, this method's mean error, and its root-mean-square error in a change, were: density 1% low and 5% (45 cases); Young's modulus 18% low and 21% (29 cases); index 1% high and 3% (34 cases); dielectric constant κ 3% low and 37% (76 cases); Tauc gap 13% low and 23% (31 cases, and 1 with no value). Over amorphous materials of all sorts, they were 1% high and 2% for 50 bond lengths, and 1% high and 13% for 53 coordination numbers. No formation energy or thermal conductivity was compared.", "properties": {"density": {"bar": "met", "least_change_taken_as_resolved": "12%"}, "Young's modulus": {"bar": "missed, with an error in a change of 21% (23% among films), against a bar of 11% and 64% for predicting no change", "least_change_taken_as_resolved": "26%"}, "refractive index": {"bar": "missed, with an error in a change of 4.1% among films, against a bar of 3.5% and 19% for predicting no change", "least_change_taken_as_resolved": "7%"}, "dielectric constant κ": {"bar": "missed, with an error in a change of 37% (45% among films), against a bar of 15% and 90% for predicting no change", "least_change_taken_as_resolved": "57%"}, "Tauc gap": {"bar": "missed, with an error in a change of 23%, against a bar of 9% and 39% for predicting no change", "least_change_taken_as_resolved": "26%"}, "mean bond length": {"bar": "missed, with an error in a change of 2.7% among films, against a bar of 2% and 22% for predicting no change", "least_change_taken_as_resolved": "4%"}, "mean coordination number": {"bar": "missed, with an error in a change of 13% (15% among films), against a bar of 10% and 69% for predicting no change", "least_change_taken_as_resolved": "17%"}}}, "known_limit": "In the comparison with measurements, five of nine films with much La or Zr had a calculated κ of 1.6 to 1.8 times the measured one, though two of LaLuO₃ had a third too little. So a rise in κ that comes from adding either may not be real.", "density_g_per_cm3": {"mean": 5.507, "standard_error": 0.068, "cells": 6}, "youngs_modulus_gpa": {"mean": 125.861, "standard_error": 6.957, "cells": 6}, "refractive_index": {"mean": 2.142, "standard_error": 0.014, "cells": 4}, "static_dielectric_constant": {"mean": 21.792, "standard_error": 0.862, "cells": 4}, "tauc_gap_ev": {"mean": 5.12, "standard_error": 0.022, "cells": 4}, "mean_coordination": {"mean": 5.816, "standard_error": 0.07, "cells": 6}, "mean_bond_length_angstrom": {"mean": 2.095, "standard_error": 0.005, "cells": 6}, "formation_energy_ev_per_atom": {"mean": -3.219, "standard_error": 0.011, "cells": 6}, "reuss_lower_bound_on_youngs_modulus_gpa": 107.506, "neighbours": {"O": {"Zn": {"number": 0.716, "median_distance_angstrom": 1.988}, "Zr": {"number": 2.668, "median_distance_angstrom": 2.123}}, "Zn": {"O": {"number": 4.377, "median_distance_angstrom": 1.988}}, "Zr": {"O": {"number": 6.378, "median_distance_angstrom": 2.123}}}, "spectrum": {"note": "Near and below the gap it includes the defect states that so fast a quench leaves.", "photon_energy_ev": [4.1, 4.6, 5.1, 5.6, 6.1, 6.6, 7.1, 7.6, 8.1], "epsilon_2": [0.0, 0.0, 0.028, 0.477, 1.766, 3.694, 5.162, 5.787, 5.756]}, "notes_on_the_results": {"remarks": ["1 of the 6 melts showed Bragg peaks at first, and ended amorphous only when cooled again, faster.", "HSE06's highest filled and lowest empty levels at Γ, which may be a defect's, lie 5.09, 5.24, 4.99, 5.02 eV apart in the cells. It puts the six levels on each side of the gap 1.18 eV further apart, on average, than r²SCAN does.", "Tauc's line is fitted to the cells' mean r²SCAN spectrum of independent electrons, raised by that much, where α is 30,000 to 200,000 cm⁻¹. α first reaches 10,000 cm⁻¹ at 5.30 eV and 100,000 cm⁻¹ at 5.85 eV.", "The cells' own indices are 2.109, 2.177, 2.149, 2.132, and those cells' mean density is 5.499 g/cm³."]}, "run_times": ["melt and quench on the learned potential PET-MAD-S 1.6 (with VASP's single points, to correct its pressure), 6 runs (98 to 100 atoms): 3,828 to 11,775 s each on 4 vCPUs (AMD EPYC, Intel Xeon).", "r²SCAN+rVV10 relaxation in VASP, 6 runs (98 to 100 atoms): 528 to 1,816 s each on 16 vCPUs (AMD EPYC, Intel Xeon).", "r²SCAN response to a field in VASP, 4 runs (98 atoms): 1,162 to 2,979 s each on 16 vCPUs (AMD EPYC, Intel Xeon).", "r²SCAN+rVV10 force constants in VASP, 4 runs (98 atoms): 1,215 to 1,855 s each on 16 vCPUs (AMD EPYC, Intel Xeon).", "r²SCAN+rVV10 elastic constants in VASP, 6 runs (98 to 100 atoms): 1,251 to 3,503 s each on 16 vCPUs (AMD EPYC, Intel Xeon).", "HSE06 levels in VASP, 4 runs (98 atoms): 189 to 397 s each on 16 vCPUs (AMD EPYC, Intel Xeon).", "r²SCAN optical spectrum in VASP, 4 runs (98 atoms): 671 to 1,177 s each on 16 vCPUs (AMD EPYC, Intel Xeon)."]}